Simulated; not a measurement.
{"series": "Bi adatoms at steps of Ag", "what_changes": "the step", "about": "These values are gathered from the members' own records, and the series may have further members that aren't given here. A pair of members is compared in the methods that have both. The methods disagree on it if two put it in opposite orders, each by more than any stated margin, and it's otherwise too close to tell if one is within that margin. Signs are counted likewise. A percentage is null where the mean size is within the margin. Agreement between methods doesn't show that they're right.", "quantities": [{"quantity": "barrier for hopping along the step's foot, in eV", "methods_and_checks": ["Plane-wave PAW in the DFT code. Sites and paths were searched on a learned potential that was corrected to each member's first method, and were converged in every semilocal one, while any hybrid's values are single points. The steps lie only four to six rows apart, and wider terraces weren't tried. That, the slab's thinness and its k-mesh can each move a small value by a large part of itself. A barrier for hopping is the highest saddle on the lowest route that was found from the adatom's lowest site to a copy of it, less that site's energy. Against 5 measured barriers along steps, r²SCAN+rVV10's median error is 35% (0.27 eV), and against 10 measured Ehrlich–Schwoebel barriers it is 0.15 eV (120% of their mean size), with 0.68 eV the worst. PBEsol's are 39% and 136%, and RPBE's 30% and 98%. Always guessing the median measured value would err by 18% and 0.05 eV (44%), so both miss our marks. It was noticed afterwards that one measured descent probably counts from a trap at the step's brink. Counted so, r²SCAN+rVV10's median error falls to 0.10 eV (85%), which still misses. Real steps have kinks, at which descent can be easier."], "members": [{"member": "a B step (with a triangular microfacet) of Ag(111)", "r²SCAN+rVV10": 0.386, "PBEsol": 0.395, "RPBE": 0.327}, {"member": "a close-packed step of Ag(100)", "r²SCAN+rVV10": 0.314, "PBEsol": 0.329, "RPBE": 0.283}, {"member": "an A step (with a square microfacet) of Ag(111)", "r²SCAN+rVV10": 0.328, "PBEsol": 0.354, "RPBE": 0.305}], "agreement": {"margin": 0.02, "all methods": {"on_each_member's_sign": {"agree": 3, "disagree": 0}, "on_each_pair's_order": {"agree": 2, "disagree": 0, "too_close_to_tell": 1}}, "PBEsol against r²SCAN+rVV10": {"on_each_member's_sign": {"agree": 3, "disagree": 0}, "on_each_pair's_order": {"agree": 2, "disagree": 0, "too_close_to_tell": 1}, "mean_difference": 0.0167, "mean_absolute_difference_as_percent_of_the_mean_size": 4.9, "mean_absolute_difference_in_changes_between_members_as_percent_of_their_mean_size": 23.6}, "RPBE against r²SCAN+rVV10": {"on_each_member's_sign": {"agree": 3, "disagree": 0}, "on_each_pair's_order": {"agree": 2, "disagree": 0, "too_close_to_tell": 1}, "mean_difference": -0.0377, "mean_absolute_difference_as_percent_of_the_mean_size": 11.0, "mean_absolute_difference_in_changes_between_members_as_percent_of_their_mean_size": 50.0}}}, {"quantity": "Ehrlich–Schwoebel barrier, by a hop, in eV", "methods_and_checks": ["Plane-wave PAW in the DFT code. Sites and paths were searched on a learned potential that was corrected to each member's first method, and were converged in every semilocal one, while any hybrid's values are single points. The steps lie only four to six rows apart, and wider terraces weren't tried. That, the slab's thinness and its k-mesh can each move a small value by a large part of itself. An Ehrlich–Schwoebel barrier is the descent's saddle less that of the terrace's hop. Against 5 measured barriers along steps, r²SCAN+rVV10's median error is 35% (0.27 eV), and against 10 measured Ehrlich–Schwoebel barriers it is 0.15 eV (120% of their mean size), with 0.68 eV the worst. PBEsol's are 39% and 136%, and RPBE's 30% and 98%. Always guessing the median measured value would err by 18% and 0.05 eV (44%), so both miss our marks. It was noticed afterwards that one measured descent probably counts from a trap at the step's brink. Counted so, r²SCAN+rVV10's median error falls to 0.10 eV (85%), which still misses. Real steps have kinks, at which descent can be easier."], "members": [{"member": "a B step (with a triangular microfacet) of Ag(111)"}, {"member": "a close-packed step of Ag(100)", "r²SCAN+rVV10": 0.395, "PBEsol": 0.408, "RPBE": 0.309}, {"member": "an A step (with a square microfacet) of Ag(111)", "r²SCAN+rVV10": 0.486, "PBEsol": 0.5, "RPBE": 0.417}]}, {"quantity": "Ehrlich–Schwoebel barrier, by exchange, in eV", "methods_and_checks": ["Plane-wave PAW in the DFT code. Sites and paths were searched on a learned potential that was corrected to each member's first method, and were converged in every semilocal one, while any hybrid's values are single points. The steps lie only four to six rows apart, and wider terraces weren't tried. That, the slab's thinness and its k-mesh can each move a small value by a large part of itself. An Ehrlich–Schwoebel barrier is the descent's saddle less that of the terrace's hop. Against 5 measured barriers along steps, r²SCAN+rVV10's median error is 35% (0.27 eV), and against 10 measured Ehrlich–Schwoebel barriers it is 0.15 eV (120% of their mean size), with 0.68 eV the worst. PBEsol's are 39% and 136%, and RPBE's 30% and 98%. Always guessing the median measured value would err by 18% and 0.05 eV (44%), so both miss our marks. It was noticed afterwards that one measured descent probably counts from a trap at the step's brink. Counted so, r²SCAN+rVV10's median error falls to 0.10 eV (85%), which still misses. Real steps have kinks, at which descent can be easier."], "members": [{"member": "a B step (with a triangular microfacet) of Ag(111)"}, {"member": "a close-packed step of Ag(100)", "r²SCAN+rVV10": -0.178, "PBEsol": -0.186, "RPBE": -0.221}, {"member": "an A step (with a square microfacet) of Ag(111)", "r²SCAN+rVV10": -0.039, "PBEsol": -0.021, "RPBE": -0.077}]}, {"quantity": "energy at the step's foot, from the terrace, in eV", "methods_and_checks": ["Plane-wave PAW in the DFT code. Sites and paths were searched on a learned potential that was corrected to each member's first method, and were converged in every semilocal one, while any hybrid's values are single points. The steps lie only four to six rows apart, and wider terraces weren't tried. That, the slab's thinness and its k-mesh can each move a small value by a large part of itself. It is negative where the step's foot binds the adatom more strongly than the terrace does. It wasn't checked against measurements."], "members": [{"member": "a B step (with a triangular microfacet) of Ag(111)", "PBEsol": -0.629}, {"member": "a close-packed step of Ag(100)", "r²SCAN+rVV10": -0.235, "PBEsol": -0.24, "RPBE": -0.101}, {"member": "an A step (with a square microfacet) of Ag(111)", "r²SCAN+rVV10": -0.835, "PBEsol": -0.844, "RPBE": -0.644}]}, {"quantity": "adsorption energy at the step's foot, in eV", "methods_and_checks": ["Plane-wave PAW in the DFT code. Sites and paths were searched on a learned potential that was corrected to each member's first method, and were converged in every semilocal one, while any hybrid's values are single points. The steps lie only four to six rows apart, and wider terraces weren't tried. That, the slab's thinness and its k-mesh can each move a small value by a large part of itself. An adsorption energy is from the clean slab and the free atom, and is negative where the atom binds. Against 26 measured adsorption energies of metal atoms, nearly all on metals, r²SCAN+rVV10's median error is 26% (0.53 eV; always guessing the measured median gives 15%), and it binds too strongly in 21. That misses our mark of 10%."], "members": [{"member": "a B step (with a triangular microfacet) of Ag(111)", "r²SCAN+rVV10": -3.23, "PBEsol": -3.561, "RPBE": -2.476}, {"member": "a close-packed step of Ag(100)", "r²SCAN+rVV10": -3.172, "PBEsol": -3.521, "RPBE": -2.374}, {"member": "an A step (with a square microfacet) of Ag(111)", "r²SCAN+rVV10": -3.335, "PBEsol": -3.676, "RPBE": -2.558}], "agreement": {"margin": 0.02, "all methods": {"on_each_member's_sign": {"agree": 3, "disagree": 0}, "on_each_pair's_order": {"agree": 3, "disagree": 0}}, "PBEsol against r²SCAN+rVV10": {"on_each_member's_sign": {"agree": 3, "disagree": 0}, "on_each_pair's_order": {"agree": 3, "disagree": 0}, "mean_difference": -0.34, "mean_absolute_difference_as_percent_of_the_mean_size": 10.5, "mean_absolute_difference_in_changes_between_members_as_percent_of_their_mean_size": 11.0}, "RPBE against r²SCAN+rVV10": {"on_each_member's_sign": {"agree": 3, "disagree": 0}, "on_each_pair's_order": {"agree": 3, "disagree": 0}, "mean_difference": 0.776, "mean_absolute_difference_as_percent_of_the_mean_size": 23.9, "mean_absolute_difference_in_changes_between_members_as_percent_of_their_mean_size": 27.0}}}]}